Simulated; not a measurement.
{"formula": "Ba7Se5S", "space_group": "Cmcm", "property": "relaxed structure and formation energy", "method": {"name": "r²SCAN+rVV10", "program": "dft"}, "notes": ["A learned potential took the relaxation's first steps, and DFT finished it. No distortion of lower symmetry was looked for, except any that an order of spins or orbitals brings, so the crystal may be unstable against one.", "The hull is built from a list of measured and predicted phases of these elements, in the same method. Most of those were relaxed by a learned potential and then loosely by DFT, which in a few left the potential's cell as it was.", "The states at the Fermi level are averaged over about 0.1 eV.", "A label such as Ba1 counts that element's sites, in the structure's order.", "The formation energy is relative to bcc Ba, trigonal Se and orthorhombic S₈.", "Our list of phases has no other structure of this formula, so none was compared.", "r²SCAN+rVV10 can give a metal moments that are too large, or that the real one lacks, and can choose the wrong order."], "caution": "Some of these results are doubtful; see the notes after them.", "structure": {"cell": {"a": 4.586, "b": 15.241, "c": 27.349}, "sites": [["Ba", "4c", 0, 0.4497, 0.25], ["Ba", "8f", 0, 0.0855, 0.6063], ["Ba", "8f", 0, 0.1852, 0.1811], ["Ba", "8f", 0, 0.3618, 0.536], ["Se", "4a", 0, 0, 0], ["Se", "8f", 0, 0.2747, 0.0756], ["Se", "8f", 0, 0.4517, 0.646], ["S", "4c", 0, 0.7951, 0.25]], "relaxed_in": "r²SCAN+rVV10", "before_relaxation": {"source": "a calculated one from the Alexandria database", "space_group": "Cmcm", "cell": {"a": 4.63, "b": 15.435, "c": 27.818}, "sites": [["Ba", "4c", 0, 0.4475, 0.25], ["Ba", "8f", 0, 0.0854, 0.6048], ["Ba", "8f", 0, 0.1836, 0.1802], ["Ba", "8f", 0, 0.3619, 0.5362], ["Se", "4a", 0, 0, 0], ["Se", "8f", 0, 0.2742, 0.0754], ["Se", "8f", 0, 0.4536, 0.6463], ["S", "4c", 0, 0.7927, 0.25]]}}, "values": {"formation_energy_eV_per_atom": -2.136, "energy_above_hull_meV_per_atom": 83, "cohesive_energy_eV_per_atom": 4.61, "band_gap_eV": 0.0, "states_at_fermi_level_per_eV_per_atom": 0.28, "unenhanced_sommerfeld_coefficient_mJ_per_K2_per_mol_of_atoms": 0.66, "density_g_per_cm3": 4.82, "volume_Å3_per_atom": 36.76, "magnetic_order": "ferromagnetic", "kind_of_order_is_decided_in_this_method": false, "net_moment_μB_per_formula_unit": 0.99, "dimensions_of_bonding": 3, "is_polar": false, "nearest_neighbours_Å": {"Ba–Se": 3.18, "Ba–S": 3.29}, "neighbours": {"Ba1": "2 Se at 3.22 Å and 2 S at 3.29 Å [BaSe₂S₂ tetrahedron, angles 88 to 124°]", "Ba2": "5 Se (1 at 3.18, 2 at 3.24 and 2 at 3.26 Å) [BaSe₅ square pyramid]", "Ba3": "3 Se (1 at 3.19 and 2 at 3.24 Å) and 2 S at 3.41 Å [BaSe₃S₂ square pyramid]", "Ba4": "6 Se at 3.27 to 3.33 Å [BaSe₆ octahedron]", "Se1, Se2 and Se3": "6 Ba at 3.18 to 3.33 Å", "S": "6 Ba (2 at 3.29 and 4 at 3.41 Å)"}, "shortest_distances_of_other_pairs_Å": {"Ba–Ba": 3.77}, "lowest_mixture_of_other_formulas": [{"formula": "BaSe", "space_group": "Fm-3m", "share_of_atoms": 0.769, "formation_energy_eV_per_atom": -2.395, "structure_is_from": "the Materials Project"}, {"formula": "BaS", "space_group": "Fm-3m", "share_of_atoms": 0.154, "formation_energy_eV_per_atom": -2.448, "structure_is_from": "the Materials Project"}, {"formula": "Ba", "share_of_atoms": 0.077}], "energy_above_that_mixture_meV_per_atom": 83}, "notes_on_the_results": {"notes": ["Through its 2 to 6 Se and 0 to 2 S, each Ba shares edges with 2 to 12 Ba, and corners with 6 to 16 Ba (Ba–Se/S–Ba 88 to 180°).", "The magnetic order is undecided, since a rougher run with opposed spins, which are slight within the atomic spheres, ended near or below parallel spins and wasn't followed up."], "on_the_method": {"known_error": "On compounds with a large volume per atom in our tests, it missed measured formation enthalpies by 0.06 eV per atom and volumes by 1.7% on average. Its competing phases and elements may have used any of our builds. Put on one zero, their energies agreed within 0.13 meV per atom in nine of ten, but about one magnetic run in fifty ended in another state."}}, "run_times": {"relaxation_and_ground_state": ["The learned potential PET-MAD, first guess at the structure, which DFT may not use (26 atoms): 14 s on 4 vCPUs (AMD EPYC).", "r²SCAN+rVV10 single point, 7 runs: from 9 s (26 atoms, 48 k-points, light settings) to 67 s (52 atoms, 24 k-points, spin-polarised, light settings) on 16 vCPUs, summing to 3.7 min.", "r²SCAN+rVV10 relaxation, 4 runs (26 atoms): from 63 s (96 k-points, 4 steps) to 2.5 min (96 k-points, spin-polarised, 2 steps) on 16 vCPUs (Intel Xeon), summing to 5.9 min.", "r²SCAN+rVV10 single point with band energies (26 atoms, 96 k-points, bands at 86 k-points, spin-polarised): 2.2 min on 16 vCPUs (AMD EPYC).", "Together these used 3.2 vCPU-hours."]}}